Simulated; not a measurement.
{"formula": "Sr12Au5In", "space_group": "Immm", "property": "orbital make-up of the electronic states", "method": {"name": "r²SCAN, with Löwdin's projections of the states", "program": "our DFT code", "known_error": "In our tests on 61 crystals, our DFT code and VASP agreed within 0.05 eV on a centre and 1 point on a share nine times in ten, but another choice of orbitals often changes a share by 10 to 60% of itself, and typically moves a centre by 0.1 eV, or by 0.3 for an early metal's d and 0.7 for a metal's p."}, "notes": ["Our DFT code projects the states on free atoms' orbitals, made orthogonal by Löwdin's method, and our own script averages over energy, so counts and shares are approximate.", "A shell's centre is the mean energy of the middle 80% of its filled states, over all its element's atoms, and its marks are the means around their 10% and 90% points. Its count includes its share of the bonds, so a formally empty shell has one too.", "Energies are from the Fermi level, and states are counted down to −12 eV, or −17 for In 5s and In 5p. A shell may have gaps between its marks, so its centre is a mean and needn't be a level. Weight in a distant band can pull a mark far out, and the centre too.", "Densities of states are of both spins, and are converged to about 5%, except beside narrow peaks and in dips. Those at the Fermi level are averaged over about 0.1 eV, so beside a steep edge they take in its tail.", "The rest of the states lies in shells that aren't named, such as most elements' outer s, or in no orbital, as between the atoms. Most metals' empty p shells aren't projected on, so their neighbours' counts and shares take in part of that weight.", "The empty d shell of Sr is projected on for the shares, and not for the counts.", "The d shell of Sr is wide enough to take in part of the neighbours' states, so its weight at the Fermi level can be too high.", "These states are calculated without spin–orbit coupling, which would split Au 5d and In 5p."], "values": {"filled_shells": {"Au 5d": {"electrons_per_atom": 9.9, "centre_eV": -4.66, "lower_mark_eV": -5.1, "upper_mark_eV": -4.2}, "In 5s": {"electrons_per_atom": 1.7, "centre_eV": -4.83, "lower_mark_eV": -5.3, "upper_mark_eV": -2.5}, "In 5p": {"electrons_per_atom": 3.7, "centre_eV": -0.81, "lower_mark_eV": -1.8, "upper_mark_eV": -0.1}}, "states_at_the_fermi_level_per_eV_per_atom": 0.75, "mean_states_per_eV_per_atom_in_ranges_from_the_fermi_level": {"−1.5 to 0 eV": 0.53, "−0.3 to 0 eV": 0.9, "0 to 0.3 eV": 0.86, "0 to 1.5 eV": 0.85}, "shares_at_the_fermi_level_percent": {"Sr 4d": 66, "In 5p": 10, "Au 5d": 1, "the rest": 23}, "states_at_the_fermi_level_per_eV_per_atom_of_its_element": {"Sr 4d": 0.74, "Au 5d": 0.034, "In 5s": 0.008, "In 5p": 1.32}}, "structure": {"cell": {"a": 10.264, "b": 10.958, "c": 11.671}, "sites": [["Sr", "8l", 0, 0.1848, 0.2388], ["Sr", "8m", 0.3114, 0, 0.3392], ["Sr", "8n", 0.2815, 0.1743, 0], ["Au", "2a", 0, 0, 0], ["Au", "4g", 0, 0.3286, 0], ["Au", "4j", 0.5, 0, 0.1268], ["In", "2c", 0.5, 0.5, 0]], "relaxed_in": "r²SCAN", "starting_structure": "a calculated one from the Alexandria database"}, "ground_state": {"method": "r²SCAN", "program": "our DFT code", "energy_above_hull_meV_per_atom": 45, "magnetic_order": "none"}, "notes_on_the_results": {"notes": ["Within 1.5 eV of the Fermi level the density of states, per eV and atom and averaged over about 0.1 eV, is highest (1.09) at +0.95 eV. Within 1.5 eV of the Fermi level it is lowest (0.26) at −1.40 eV."]}, "run_times": {"this_property": ["Our DFT code, r²SCAN single point with density of states, 2 runs (18 atoms, 5×5×5 k-mesh, 9×9×9 k-mesh for the density of states): 58 s to 2.2 min each on 16 vCPUs.", "Of these, the runs added for the analysis of the shells (methods run: r²SCAN) used 36 vCPU-minutes.", "Of these, the runs added for the analysis of the Fermi level (methods run: r²SCAN) used 15 vCPU-minutes.", "A calculation may also rest on runs that weren't added for it."]}}